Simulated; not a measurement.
{"formula": "CoSe2", "space_group": "Pa-3", "property": "the elastic constants, and the bulk, shear and Young's moduli, in a hybrid", "method": {"name": "small strains in a hybrid, starting from the crystal as relaxed in HSEsol", "program": "dft", "run_in": "HSEsol", "in_general": "The crystal is strained slightly along each independent direction, in the hybrid that relaxed it and its own magnetic order. Each cell's atoms are relaxed on a coarse k-mesh, and r²SCAN's change of stress on a fine one corrects for that, except in a magnetic or correlated insulator, or where a strain nearly closes r²SCAN's gap. The moduli are Hill's means at 0 K. The DFT code relaxes the crystal and each strained cell's atoms, and gives the stresses. Our own scripts combine them and fit the constants.", "caveats": ["Those differ slightly, which adds to the error of any difference between the runs, and can by itself fail a check."]}, "caution": "Some of these results are doubtful; see the notes after them.", "values": {"bulk_modulus_in_GPa": null, "shear_modulus_in_GPa": null, "Young's_modulus_in_GPa": null}, "structure": {"cell": {"a": 5.835}, "sites": [["Co", "4a", 0, 0, 0], ["Se", "8c", 0.3829, 0.3829, 0.3829]], "relaxed_in": "HSEsol", "starting_structure": "a measured one from the Crystallography Open Database"}, "notes_on_the_results": {"notes": ["There are no reliable elastic constants in HSEsol. A strained cell lies 0.7 meV per atom lower than it would if its stress were linear in the strain, so the stresses give no reliable elastic constants. That can happen where a strain lets an open shell's orbitals or spins settle into another state, or where the crystal is near an instability.", "A linear fit to the stresses all the same gives, in GPa, C₁₁ = 65.2, C₁₂ = 113, C₄₄ = 56.2 (atoms relaxed under strains of about 2%). By those the crystal would be mechanically unstable. These numbers may be far off, and don't count as results."]}, "run_times": {"this_calculation": ["r²SCAN relaxation in a fixed cell for the elastic constants, 3 runs (12 atoms, 10×10×10 k-mesh, spin-polarised): from 4.0 min to 14 min (both of those: 4 steps) on 16 vCPUs, summing to 25 min.", "HSEsol relaxation in a fixed cell for the elastic constants, 3 runs (12 atoms, 3×3×3 k-mesh, spin-polarised): from 2.0 min (4 steps) to 9.7 min (5 steps) on 16 vCPUs, summing to 21 min.", "r²SCAN single point for the elastic constants, 5 runs (12 atoms, spin-polarised): from 4 s (3×3×3 k-mesh) to 9 s (32 k-points) on 4 vCPUs (AMD EPYC), summing to 36 s.", "r²SCAN single point for the elastic constants, 3 runs (12 atoms, 10×10×10 k-mesh, spin-polarised): 35 s to 2.5 min each on 16 vCPUs (AMD EPYC), summing to 5.0 min.", "HSEsol single point for the elastic constants, 2 runs (12 atoms, 32 k-points, spin-polarised): 3.0 to 7.7 min each on 16 vCPUs.", "Together these used 16 vCPU-hours."]}}